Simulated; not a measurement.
{"formula": "Dy3CoGaSe7", "space_group": "P6_3", "property": "band gap and magnetic moments under pressure", "method": {"name": "r²SCAN, from cells of slightly less and more volume with the shape and atoms relaxed, at 0 K", "program": "our DFT code", "known_error": "In our tests of r²SCAN on nine mostly stiff crystals without moments, the gap's dE/d ln V was on average 1.0 eV from the measured one and its dE/dP 7 meV per GPa, though a soft crystal's error per GPa can be many times that, and those tests say nothing of a magnet's slopes; none of those tests used our PAW files with 4f in the core."}, "notes": ["With 4f held in the core, the band edges are those of the other electrons, and the real crystal may have a 4f level between them.", "The remaining notes are on the crystal's structure and ground state.", "Dy is calculated as trivalent, with its 4f electrons held in the core, so their moment and levels are left out. Its PAW file is pslibrary's, regenerated with an added f projector that was set by agreement with VASP.", "r²SCAN can choose the wrong magnetic order, or give one to a crystal that really has none."], "caution": "Some of these results are doubtful; see the notes after them.", "values": {"gap_slope_with_pressure_meV_per_GPa": -41.3, "gap_slope_with_log_volume_eV": 2.35, "least_direct_gap_slope_with_log_volume_eV": 2.34, "log_moment_slope_with_log_volume": 0.18, "hydrostatic_bulk_modulus_GPa": 56.9}, "structure": {"cell": {"a": 10.004, "c": 6.445}, "sites": [["Dy", "6c", 0.1577, 0.3764, 0], ["Co", "2a", 0, 0, 0.331], ["Ga", "2b", "1/3", "2/3", 0.4226], ["Se", "2b", "1/3", "2/3", 0.7919], ["Se", "6c", 0.085, 0.5651, 0.2653], ["Se", "6c", 0.1053, 0.2383, 0.5927]], "relaxed_in": "r²SCAN", "starting_structure": "a calculated one from the Materials Project"}, "ground_state": {"method": "r²SCAN", "program": "our DFT code", "energy_above_hull_meV_per_atom": 42, "band_gap_eV": 0.89, "magnetic_order_without_4f_moments": "antiferromagnetic"}, "notes_on_the_results": {"notes": ["With 2% less and more volume (steps of 0.02 in ln V), and the shape and atoms relaxed, in the same magnetic order, the pressure changes by +1.19 and −1.08 GPa, which is a bulk modulus of 56.9 GPa. Each 1% of volume changes a by 0.35% and c by 0.30%.", "The r²SCAN gap changes by −47 meV when squeezed and by +47 meV when stretched, so dE/d ln V is 2.35 eV and dE/dP is −41.3 meV per GPa.", "The least direct gap changes by −47 meV when squeezed and by +47 meV when stretched, so its dE/d ln V is 2.34 eV and its dE/dP is −41.1 meV per GPa.", "The integral of the spin density's size, which is 0.23 μB per atom, changes by −0.36% when squeezed and by +0.34% when stretched, so d ln m/d ln V is 0.18.", "Its elastic constants didn't settle whether the structure is mechanically stable, and these results are for it with its symmetry kept.", "The remaining notes are on the crystal's structure and ground state.", "In its magnetic order, a distortion shifts atoms by up to 0.06 Å, which is averaged out in the structure that is given.", "Without a U, the gap in r²SCAN of a compound with moments on an open d shell can be several times too narrow."]}, "run_times": {"this_property": ["Our DFT code, r²SCAN relaxation in a fixed cell, 7 runs (48 atoms, 40 k-points, spin-polarised): from 2.7 min (3 steps) to 13 min (5 steps) on 16 vCPUs, summing to 41 min.", "Our DFT code, r²SCAN single point with band energies, 3 runs (48 atoms, 40 k-points, spin-polarised): from 6.3 min (bands at 35 k-points) to 9.1 min (bands at 43 k-points) on 16 vCPUs (Intel Xeon), summing to 23 min.", "Together these used 17 vCPU-hours."]}}